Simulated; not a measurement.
{"formula": "Mn(IO3)2", "space_group": "P2_1", "property": "orbital make-up of the electronic states", "method": {"name": "r²SCAN, with Löwdin's projections of the states", "program": "our DFT code", "known_error": "In our tests on 61 crystals, our DFT code and VASP agreed within 0.05 eV on a centre and 1 point on a share nine times in ten, but another choice of orbitals often changes a share by 10 to 60% of itself, and typically moves a centre by 0.1 eV, or by 0.3 for an early metal's d and 0.7 for a metal's p."}, "notes": ["Our DFT code projects the states on free atoms' orbitals, made orthogonal by Löwdin's method, and our own script averages over energy, so counts and shares are approximate.", "A shell's centre is the mean energy of the middle 80% of its filled states, over all its element's atoms, and its marks are the means around their 10% and 90% points. Its count includes its share of the bonds, so a formally empty shell has one too.", "What a shell has below the lowest energy that is counted, as in the 2s bands of N, O and F, is left out, so its count can be short.", "Energies are from the valence-band top, and states are counted down to −12 eV. A shell may have gaps between its marks, so its centre is a mean and needn't be a level. Weight in a distant band can pull a mark far out, and the centre too.", "The shares of the highest filled and the lowest empty state are means over any states that are degenerate with them. Those within 0.3 eV can differ, since a flatter band nearby can outweigh that state.", "The rest of the states lies in shells that aren't named, such as most elements' outer s, or in no orbital, as between the atoms. Most metals' empty p shells aren't projected on, so their neighbours' counts and shares take in part of that weight.", "These states are calculated without spin–orbit coupling, which would split I 5p.", "The remaining notes are on the crystal's structure and ground state.", "r²SCAN can choose the wrong magnetic order, or give one to a crystal that really has none."], "caution": "The crystal's structure or ground state is in some doubt; see the notes after the results.", "values": {"filled_shells": {"Mn 3d": {"electrons_per_atom": 5.1, "centre_eV": -1.72, "lower_mark_eV": -4.7, "upper_mark_eV": -0.1}, "I 5p": {"electrons_per_atom": 2.1, "centre_eV": -6.67, "lower_mark_eV": -7.8, "upper_mark_eV": -3.2}, "O 2p": {"electrons_per_atom": 4.9, "centre_eV": -4.1, "lower_mark_eV": -7.2, "upper_mark_eV": -2.3}}, "shares_within_0.3_eV_of_the_valence_band_top_percent": {"Mn 3d": 64, "O 2p": 26, "I 5p": 5, "the rest": 6}, "shares_within_0.3_eV_of_the_conduction_band_bottom_percent": {"I 5p": 54, "O 2p": 27, "Mn 3d": 3, "the rest": 15}, "shares_of_the_highest_filled_state_percent": {"Mn 3d": 61, "O 2p": 29, "I 5p": 4, "the rest": 5}, "shares_of_the_lowest_empty_state_percent": {"I 5p": 54, "O 2p": 28, "Mn 3d": 2, "the rest": 16}}, "structure": {"cell": {"a": 5.62, "b": 5.108, "c": 9.676, "beta": 90.3}, "sites": [["Mn", "2a", 0.233, 0, 0.2445], ["I", "2a", 0.2622, 0.5695, 0.5671], ["I", "2a", 0.268, 0.0857, 0.8992], ["O", "2a", 0.0102, 0.2337, 0.3787], ["O", "2a", 0.0937, 0.2836, 0.7787], ["O", "2a", 0.1542, 0.2139, 0.0616], ["O", "2a", 0.3356, 0.7772, 0.4204], ["O", "2a", 0.4535, 0.7681, 0.1072], ["O", "2a", 0.4635, 0.7237, 0.6914]], "relaxed_in": "r²SCAN", "starting_structure": "a calculated one from the Materials Project"}, "ground_state": {"method": "r²SCAN", "program": "our DFT code", "energy_above_hull_meV_per_atom": 75, "magnetic_order": "antiferromagnetic"}, "notes_on_the_results": {"notes": ["The remaining notes are on the crystal's structure and ground state.", "Learned potentials relaxed some other structures of this formula and put them higher, and DFT didn't calculate them, so one may still be lower.", "Without a U, the gap in r²SCAN of a compound with moments on an open d shell can be several times too narrow."]}, "run_times": {"this_property": ["Our DFT code, r²SCAN single point with density of states (18 atoms, 75 k-points, 660-point k-mesh for the density of states, spin-polarised): 3.3 min on 16 vCPUs (AMD EPYC)."]}}